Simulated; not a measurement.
{"formula": "LiY(BH4)4", "space_group": "P-42m", "property": "lattice thermal conductivity", "of": {"temperature_K": 300}, "method": {"name": "harmonic phonons by finite displacements in r²SCAN+rVV10", "program": "Our DFT code for the forces and phonopy 4.13 for the interpolation, with our own scripts for the force constants and sums", "known_error": "In our tests of r²SCAN, 11 of 136 crystals with a measured structure had an imaginary mode, and in 7 crystals whose lowest mode was at 20i to 73i cm⁻¹, VASP's lay within 9 cm⁻¹ of it."}, "notes": ["The remaining notes are on the crystal's structure and ground state.", "The gap in r²SCAN+rVV10 is typically 20 to 30% too narrow, by our tests."], "caution": "Some of these results are doubtful; see the notes after them.", "structure": {"cell": {"a": 6.127, "c": 5.538}, "sites": [["Li", "1a", 0, 0, 0], ["Y", "1d", 0.5, 0.5, 0], ["B", "4n", 0.2517, 0.2517, 0.2197], ["H", "4n", 0.131, 0.131, 0.3258], ["H", "4n", 0.2344, 0.2344, 0.9974], ["H", "8o", 0.2131, 0.4442, 0.2664]], "relaxed_in": "r²SCAN+rVV10", "starting_structure": "a calculated one from the Materials Project"}, "values": {"conductivity_W_per_m_K": null}, "ground_state": {"method": "r²SCAN+rVV10", "program": "our DFT code", "energy_above_hull_meV_per_atom": 15, "magnetic_order": "none"}, "notes_on_the_results": {"notes": ["No conductivity was calculated, since the Boltzmann equation needs every phonon to be real.", "There are imaginary modes at 2 of the 7 wavevectors that were calculated. The lowest calculated mode is 124i cm⁻¹ at A. It has 100% of its kinetic energy on H. H moves furthest. So the crystal would distort at 0 K, unless zero-point motion prevents it. Heat can make such a structure stable, which harmonic phonons can't show."]}, "run_times": {"this_property": ["Our DFT code, r²SCAN+rVV10 single point (22 atoms, 4×4×4 k-mesh): 15 s on 4 vCPUs (AMD EPYC).", "Our DFT code, r²SCAN+rVV10 single point, 124 runs: from 4 s (22 atoms, 4×4×4 k-mesh) to 22 s (88 atoms, 16 k-points) on 16 vCPUs, summing to 21 min.", "Our DFT code, r²SCAN DFPT permittivity and Born charges with their ground state (22 atoms, 48 k-points, further k-points of its own for the field's response): 9 s on 16 vCPUs (AMD EPYC).", "phonopy, phonon spectrum and thermal properties from given force constants (22 atoms): 4 s on 4 vCPUs (AMD EPYC).", "phonopy, phonon density of states from given force constants (22 atoms): 2 s on 4 vCPUs (AMD EPYC).", "Together these used 5.6 vCPU-hours."]}}